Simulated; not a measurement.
{"film": "amorphous Y₂O₃", "guest": "Mo", "charge": "0", "method": "Plane-wave PAW DFT in our DFT code, at Γ, in fixed periodic cells with one added atom of the guest. Many starts were proposed by a learned potential, and r²SCAN found every structure here, with a cutoff of 330 eV, coarse grids and a held total spin. Energies are single points at those structures, with a free spin and the program's search for lower electronic states, in r²SCAN, r²SCAN+rVV10 and PBEsol at 570 eV, and in HSE06 and DD-PBE0 at 510 eV. (The cutoffs are smooth, and the program's warnings quote their upper ends, 10% higher.) Another method may prefer another site, spin or path than r²SCAN's. DD-PBE0 is PBE0 with 1/ε∞ of exact exchange, here 0.26. A full shell with a wide gap was tested for a magnetic state only in r²SCAN. There is no spin–orbit coupling, and no thermal or zero-point term. A cell's highest filled and lowest empty Kohn–Sham levels are given where they lie at the guest, shifted for its images, which can put them outside the gap.", "cells": "The film is modelled by 6 periodic cells, with no surface, which were chosen from 12 for a low energy and a wide gap. First the learned potential PET-MAD-S 1.6 quenched them from the melt at a median rate of about 600 K/ps, with springs to keep hot anions from pairing. r²SCAN, in an earlier build of our DFT code, then aged each by keeping whichever of over 100 local disturbances lowered it, and r²SCAN+rVV10 relaxed it to zero stress. This record uses 1 of them. Cell 1 is left out, as its film partly crystallised during the searches.", "check_against_measurements": "This film and charge haven't been checked. In the method's main check, which it missed, singly charged ions' barriers in SiO₂ and As₂Se₃ were about a quarter too low. Six looser comparisons were from 56% too low to 31% too high, and four disputed or doubtful measurements were missed by factors of 2 to 9.", "known_errors": "Cells' barriers scatter by a median 21% of their mean. A missed chain leaves a barrier too high, and a missed site too low. Searched twice as hard from another seed, 11 barriers under 2.8 eV moved by a mean of 7% (37% at worst). Higher ones are usually too high: 11 moved by a mean of 12% (39% at worst), mostly downwards. The RPA, at r²SCAN's structures, differed from 113 full shells' barriers by a mean of 4%, and VASP's r²SCAN from 14 barriers by 1%. In cells four times as large, 9 barriers at charge +1 moved by a mean of 1.4%, and 3 other saddles weren't found again. Real films have rarer and deeper traps, and other defects, than a few small cells do.", "film_alone": {"atoms_in_a_cell": {"O": 63, "Y": 42}, "density_g_per_cm3": 5.19, "r²SCAN_permittivity_at_Γ_as_a_median_of_three_cells": {"static": 17.87, "optical": 3.85}, "gap_at_Γ_eV": {"r²SCAN": 4.22, "r²SCAN+rVV10": 4.15, "PBEsol": 3.64, "HSE06": 5.21, "DD-PBE0": 6.03}}, "definitions": "A cell's barrier is the highest top on the lowest chain of hops found that takes the guest from its lowest site to a site at least 10 Å away, and counts from the lowest site. The search, in r²SCAN, pulled the guest from the low sites in many directions, ran elastic bands between some of them, converged the saddles that mattered, and relaxed to both sides of each. The other methods were run only at the first site and r²SCAN's one or two highest tops, so they can miss their own highest. It's that atom's own barrier, with no field and no other defect. The charge is the whole cell's, and the barrier has no correction for its images. The film's strain energy is that of its atoms as they stand, with the guest taken away, over the untouched film. Its lasting change compares the last site with the first, each emptied and relaxed. Two of the film's atoms count as bonded up to 0.33 Å over their covalent radii's sum, unless both are Si, Ge, B or P and they share two or more N, O or C neighbours. A bond is listed as broken or made only if their distance also changes by over 0.5 Å, and a metal's contacts with metals, Si or Ge aren't listed.", "this_charge's_mean_energy_over_the_stablest_at_mid-gap_eV": {"r²SCAN": 2.36, "HSE06": 3.37}, "mean_barrier_eV": {"r²SCAN": 2.41, "r²SCAN+rVV10": 2.43, "PBEsol": 2.24, "HSE06": 2.38, "DD-PBE0": 2.4}, "methods_spread_percent_of_r²SCAN's": 8, "rates": {"about": "log₁₀ of the rate a second of such a move, from each method's mean barrier, with an assumed prefactor of 10¹³ a second, no field, and the film and the charge unchanged. An error of 0.2 eV is 1.5 powers of ten at 400 °C.", "100 °C": {"r²SCAN": -19.5, "r²SCAN+rVV10": -19.8, "PBEsol": -17.3, "HSE06": -19.1, "DD-PBE0": -19.4, "r²SCAN's_slowest_and_fastest_cells": [-19.6, -19.6]}, "400 °C": {"r²SCAN": -5.0, "r²SCAN+rVV10": -5.2, "PBEsol": -3.8, "HSE06": -4.8, "DD-PBE0": -5.0, "r²SCAN's_slowest_and_fastest_cells": [-5.1, -5.1]}}, "by_cell": {"cell 2": {"search": "6 paths that a learned potential proposed, 265 pulls and 23 bands met 172 sites and 30 converged saddles, in 14,786 force calls, of which the last 4,165 gained little or nothing.", "barrier_eV": {"r²SCAN": 2.41, "r²SCAN+rVV10": 2.43, "PBEsol": 2.24, "HSE06": 2.38, "DD-PBE0": 2.4}, "r²SCAN": {"lowest_site": {"film's_bonds_changed": {"broken": {"Y–O": 10}, "made": {"Y–O": 9}}, "neighbours_Å": "O 2.05, O 2.08, O 2.21, O 2.41, Y 2.86, Y 2.93, Y 3.17", "guest's_Bader_charge_e": 0.4, "cell's_moment_μB": 2.0, "guest's_Hirshfeld_moment_μB": 1.54, "highest_filled_level": {"over_the_film's_valence_edge_eV": 3.09, "share_on_the_guest": 0.52}, "film's_strain_energy_eV": 2.4, "atoms_within_3.6_Å_of_the_guest_xyz": "O -1.53 -1.15 -0.73; O 1.12 -1.46 0.97; O 1.03 1.38 1.38; O -1.20 1.58 -1.38; Y -2.74 0.82 0.13; Y -0.08 2.93 -0.05; Y 2.88 -0.59 -1.18; Y -0.76 1.33 2.84; Y -0.54 -2.24 2.38; O 1.71 -2.44 -1.63; Y 0.04 1.21 -3.23; Y -0.30 -2.30 -2.63; O 0.25 -0.49 3.49; Y 2.37 -0.49 2.59"}, "highest_top": {"distance_from_the_lowest_site_Å": 3.8, "film's_bonds_changed_since_then": {"broken": {"Y–O": 12}, "made": {"Y–O": 13}}, "neighbours_Å": "O 2.15, O 2.18, O 2.18, O 2.26, Y 2.63, Y 2.67, O 2.70, Y 2.85", "guest's_Bader_charge_e": 0.6, "cell's_moment_μB": 2.0, "guest's_Hirshfeld_moment_μB": 1.46, "highest_filled_level": {"over_the_film's_valence_edge_eV": 3.16, "share_on_the_guest": 0.5}, "film's_strain_energy_eV": 2.08, "atoms_within_3.6_Å_of_the_guest_xyz": "O 0.37 1.86 1.01; O 0.92 -1.50 1.29; O -1.36 1.12 -1.29; O -1.04 -1.70 -1.07; Y 0.30 0.31 2.59; Y -0.02 -0.29 -2.65; O 1.98 -0.99 -1.55; Y -2.81 -0.42 -0.21; Y 0.07 2.93 -0.89; Y -0.83 -2.81 1.04; O 1.34 1.63 -2.30; O 2.85 0.59 1.17; O -2.48 -1.34 1.79; Y 3.13 0.86 -1.03; Y 2.38 -2.65 -0.20"}, "hops": [{"top_eV": 0.58, "neighbours_at_the_top_Å": "O 2.08, O 2.08, O 2.11, O 2.71, Y 3.25, Y 3.26", "next_site_eV": 0.29, "neighbours_there_Å": "O 2.02, O 2.09, O 2.10, Y 2.89, Y 3.00", "guest_moves_Å": 1.0, "film's_largest_move_Å": 1.6, "lesser_sites_passed": 1}, {"top_eV": 2.41, "neighbours_at_the_top_Å": "O 2.15, O 2.18, O 2.18, O 2.26, Y 2.63, Y 2.67, O 2.70, Y 2.85", "next_site_eV": 1.53, "neighbours_there_Å": "O 2.11, O 2.12, O 2.19, O 2.23", "guest_moves_Å": 4.6, "film's_largest_move_Å": 1.4, "lesser_sites_passed": 7}, {"top_eV": 2.07, "neighbours_at_the_top_Å": "O 2.02, O 2.06, O 2.09, Y 2.74", "next_site_eV": 1.34, "neighbours_there_Å": "O 1.85, O 2.11, O 2.17, Y 2.84, Y 3.08", "guest_moves_Å": 1.1, "film's_largest_move_Å": 1.9, "lesser_sites_passed": 2}, {"top_eV": 1.78, "neighbours_at_the_top_Å": "O 2.00, O 2.12, O 2.21", "next_site_eV": 0.56, "neighbours_there_Å": "O 2.08, O 2.12, O 2.21, O 2.34, O 2.76, Y 2.81, Y 3.14", "guest_moves_Å": 0.8, "film's_largest_move_Å": 1.9, "lesser_sites_passed": 4}, {"top_eV": 1.44, "neighbours_at_the_top_Å": "O 2.11, O 2.24, O 2.30, O 2.41, O 2.65, Y 2.81, Y 2.81", "next_site_eV": 0.28, "neighbours_there_Å": "O 2.06, O 2.10, O 2.11, Y 3.55", "guest_moves_Å": 1.9, "film's_largest_move_Å": 1.1, "lesser_sites_passed": 2}, {"top_eV": 2.14, "neighbours_at_the_top_Å": "O 2.00, O 2.00, O 2.13, Y 2.75, Y 2.90", "next_site_eV": 2.14, "neighbours_there_Å": "O 1.99, O 2.00, O 2.11, Y 2.74", "guest_moves_Å": 2.1, "film's_largest_move_Å": 1.4, "lesser_sites_passed": 2}], "film's_bonds_changed_at_the_end": {"broken": {"Y–O": 7}, "made": {"Y–O": 6}}, "lasting_change_in_the_film_eV": -0.68}}}, "doubts": ["Some of these results are doubtful; see the notes after them."], "notes_on_the_results": {"doubts": ["In the single step over the highest top in cell 2, one of the film's atoms moves 1.3 Å, and the guest only 0.3 Å. That may be what frees the guest, or a lower chain may avoid it."]}, "run_times": ["further relaxations at one charge, in r²SCAN at the searches' cutoff, in our DFT code (106 atoms): 188 s on one H100.", "a stretch of the search for hops, in r²SCAN at the searches' cutoff, in our DFT code, 2 runs (106 atoms): 1,030 to 2,768 s each on one H100.", "searches for saddles and their ends with a learned potential, and not DFT, 2 runs (106 atoms): 394 to 486 s each on one shared H100.", "saddles from proposed paths, in r²SCAN at the searches' cutoff, in our DFT code (106 atoms): 583 s on one H100.", "bands that could complete a lower chain, in r²SCAN at the searches' cutoff, in our DFT code (106 atoms): 131 s on one H100.", "single points in r²SCAN, with the search for lower states, in our DFT code, 4 runs (105 to 106 atoms): 193 to 2,441 s each on 8 vCPUs (AMD EPYC 9755, Intel Xeon).", "single points in r²SCAN, then r²SCAN+rVV10, then PBEsol, with the search for lower states, in our DFT code, 2 runs (106 atoms): 400 to 575 s each on 8 vCPUs (AMD EPYC 9755, Intel Xeon).", "single points in HSE06, then DD-PBE0, with the search for lower states, in our DFT code, 2 runs (106 atoms): 38 to 40 s each on one H100.", "relaxations of the film with the guest taken out, in r²SCAN at the searches' cutoff, in our DFT code (105 atoms): 272 s on 4 vCPUs (AMD EPYC 9755)."]}